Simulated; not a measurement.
{"formula": "YAgPuS4", "space_group": "Imma", "property": "band gap", "method": {"name": "HSE06, without phonons or spin–orbit coupling", "program": "dft", "known_error": "We have no test on such magnets, and in our tests on four magnetic dioxides of actinides HSE06 missed the measured gap by 0.3 eV on average."}, "notes": ["Whether the gap is direct is judged in the zone of the magnetic cell, which is twice as large as the crystal's primitive cell and folds its bands.", "Spin–orbit coupling, which is left out, splits a partly filled f shell, and may change this gap markedly.", "The remaining notes are on the crystal's structure and ground state.", "A partly filled 5f shell has several states in r²SCAN, and a calculation can end in one that is up to 0.1 eV per atom above the lowest, with another gap and another ranking of the magnetic orders.", "r²SCAN puts the filled 5f levels of plutonium too high and the empty ones too low, so the real gap may be much wider than r²SCAN's.", "r²SCAN+rVV10 can choose the wrong magnetic order, or give one to a crystal that really has none."], "caution": "The crystal's structure or ground state is in some doubt; see the notes after the results.", "values": {"band_gap_eV": 1.47, "gap_type": "indirect", "least_direct_gap_eV": 1.57, "band_gap_with_spin_orbit_eV": null}, "structure": {"cell": {"a": 7.784, "b": 8.076, "c": 11.14}, "sites": [["Ag", "4e", 0, 0.25, 0.6332], ["Y", "4c", 0.25, 0.25, 0.25], ["Pu", "4a", 0, 0, 0], ["S", "8h", 0, 0.0157, 0.2404], ["S", "8i", 0.2319, 0.25, 0.0054]], "relaxed_in": "r²SCAN+rVV10", "starting_structure": "a calculated one from the Alexandria database"}, "ground_state": {"method": "r²SCAN+rVV10", "program": "dft", "energy_above_hull_meV_per_atom": 50, "band_gap_eV": 0.55, "band_gap_with_spin_orbit_eV": 0.5, "magnetic_order": "antiferromagnetic"}, "notes_on_the_results": {"notes": ["HSE06 with spin–orbit coupling isn't set up here for magnets. The change that the coupling makes in r²SCAN+rVV10 would leave a gap of 1.42 eV, but what it does to this partly filled shell there needn't hold in HSE06.", "The remaining notes are on the crystal's structure and ground state.", "The ground state's moments on plutonium are the spins alone, without the orbital moments that spin–orbit coupling brings. The real moments on plutonium, and their order, may be quite different, or they may vanish.", "The ground state's band edges weren't searched for again with spin–orbit coupling, so its gap with that may be too wide."]}, "run_times": {"this_property": ["HSE06 single point with band energies, 2 runs (28 atoms, 15 k-points, bands at 5 k-points, spin-polarised): 27 to 33 min each on 32 vCPUs (Intel Xeon).", "PBEsol+U single point, 2 runs (28 atoms, 4 k-points, spin-polarised): 40 s to 12 min each on 4 vCPUs (Intel Xeon).", "PBEsol+U search for the lowest filling of the orbitals (28 atoms, 4 k-points, spin-polarised, light settings): 11 min on 4 vCPUs (Intel Xeon).", "Together these used 33 vCPU-hours."]}}